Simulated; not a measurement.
{"formula": "NiI2", "space_group": "R-3m", "property": "lattice thermal conductivity", "of": {"temperature_K": 300}, "method": {"name": "the phonons' Boltzmann equation with three-phonon, four-phonon and isotope scattering but none by spins, and wave-like tunnelling between branches, on forces from r²SCAN+U+rVV10", "program": "The DFT code, phono3py 4.13 and FourPhonon 1.3, with our own scripts for the force constants", "known_error": "In our test of r²SCAN+rVV10 near 300 K on 14 crystals of layers or chains, and none of molecules, it was typically a factor of 1.4 from the measured value, and mostly too high. None of those was a metal or a magnet, or held hydrogen."}, "notes": ["The conductivity is a mean over directions, for the perfect lattice as it is at 0 K, whether or not that survives to this temperature.", "The force constants were fitted to the forces in 92 randomly displaced supercells, with Born charges found by perturbation theory with PBEsol+U, on the crystal as relaxed in that, with a U of 6.2 eV on Ni.", "Across weak bonds the value is the least sure: in three layered crystals, other random supercells moved it by 11 to 24%, and the ratio of the best direction to the worst by up to 37%.", "The forces are those of the antiferromagnetic state that was calculated, at 0 K. Heat that the spins carry is left out, and so is their scattering of phonons. That scattering would lower the lattice's part, above all where the spins are disordered. In our test at 300 K, MnF₂, MnO and MnTe, and NiO and Fe₂O₃ with a U, came out at 0.7 to 1.4 times their measured conductivities, but Cr₂O₃ at 3.4 times.", "The strongest bonds set the cubic forces' share, which says little of a loosely held atom.", "The carriers' medians are weighted by the heat that each mode carries, and that of the free path needn't be the product of the other two. These medians follow whichever modes still carry the heat, so more scattering can raise them.", "The carriers' speed along a direction is only its part that way, and the figures that name no direction are of the mean.", "Branches are counted from the lowest at each wavevector.", "The phonons' mesh has 6,615 wavevectors, and a listed mode's share of the heat is that of all its equivalent wavevectors together. The modes nearest Γ also stand for the longer waves that the mesh misses, so their shares, and those of the lowest frequencies, depend on the mesh.", "Tunnelling between branches is in the conductivity, and is left out of the shares of the heat and of the medians.", "The grains' walls are taken to scatter every phonon. The values by axis within one grain include tunnelling.", "The heat capacity and the diffusivity too are the vibrations' alone.", "Wavevectors q are in the reciprocal axes of the conventional cell.", "The values leave out spin–orbit coupling.", "The remaining notes are on the crystal's structure and ground state.", "In our tests on five chlorides and bromides, the gap in r²SCAN with a U was up to 1.5 eV too narrow.", "With spin–orbit coupling a gap in r²SCAN+U+rVV10 is usually too narrow, so it needn't be nearer the real one than the gap without.", "r²SCAN+U+rVV10 can choose the wrong magnetic order, or give one to a crystal that really has none."], "caution": "Some of these results are doubtful; see the notes after them.", "values": {"conductivity_W_per_m_K": 4.5, "conductivity_by_axis_W_per_m_K": {"a": 6.4, "b": 6.4, "c": 0.8}, "isotopically_pure_conductivity_W_per_m_K": 4.5, "conductivity_in_100_nm_grains_W_per_m_K": 3.5, "conductivity_by_axis_within_one_100_nm_grain_W_per_m_K": {"a": 5.0, "b": 5.0, "c": 0.48}, "frequency_below_which_heat_is_carried_in_100_nm_grains_cm-1": {"50%": 60, "90%": 95}, "percent_of_heat_by_the_lowest_three_branches_in_100_nm_grains": 82, "lattice_thermal_diffusivity_mm2_per_s": 3.3, "isochoric_heat_capacity_MJ_per_m3_K": 1.35, "heat_carriers": {"median_free_path_nm": 20, "median_speed_km_per_s": 1.7, "median_lifetime_ps": 11, "percent_of_heat_capacity_that_carries_half_the_heat": 6.9}, "heat_carriers_along_the_best_direction": {"median_speed_km_per_s": 1.5, "median_lifetime_ps": 11, "percent_of_heat_capacity_that_carries_half_the_heat": 4.4}, "heat_carriers_along_the_worst_direction": {"median_speed_km_per_s": 1.1, "median_lifetime_ps": 32, "percent_of_heat_capacity_that_carries_half_the_heat": 0.21}, "frequency_below_which_heat_is_carried_cm-1": {"50%": 56, "90%": 94}, "percent_of_heat_by_frequency_cm-1": {"0 to 20": 13, "20 to 40": 15, "40 to 60": 29, "60 to 80": 24, "80 to 100": 13, "100 to 120": 4, "over 120": 2}, "percent_of_heat_by_branch": {"1": 30, "2": 25, "3": 30, "4": 9, "5": 4, "6": 0, "7 to 9": 2}, "modes_that_carry_the_most_heat": [{"branch": 3, "at": "q = (1/21, 0, 0)", "equivalent_wavevectors": 6, "frequency_cm-1": 17, "speed_km_per_s": 3.6, "lifetime_ps": 67, "percent_of_heat": 1.6}, {"branch": 3, "at": "q = (0, 1/21, 1/5)", "equivalent_wavevectors": 6, "frequency_cm-1": 18, "speed_km_per_s": 3.5, "lifetime_ps": 65, "percent_of_heat": 1.2}, {"branch": 3, "at": "q = (1/21, 0, 1/5)", "equivalent_wavevectors": 6, "frequency_cm-1": 17, "speed_km_per_s": 3.4, "lifetime_ps": 57, "percent_of_heat": 1.1}, {"branch": 3, "at": "q = (0, 0, 1/5)", "equivalent_wavevectors": 2, "frequency_cm-1": 7, "speed_km_per_s": 2.1, "lifetime_ps": 470, "percent_of_heat": 1.0}, {"branch": 2, "at": "q = (1/21, 0, 0)", "equivalent_wavevectors": 6, "frequency_cm-1": 10, "speed_km_per_s": 2.2, "lifetime_ps": 81, "percent_of_heat": 0.8}, {"branch": 3, "at": "q = (0, 1/21, 2/5)", "equivalent_wavevectors": 6, "frequency_cm-1": 20, "speed_km_per_s": 3.0, "lifetime_ps": 49, "percent_of_heat": 0.5}, {"branch": 2, "at": "q = (1/21, 0, 1/5)", "equivalent_wavevectors": 6, "frequency_cm-1": 12, "speed_km_per_s": 2.2, "lifetime_ps": 73, "percent_of_heat": 0.5}, {"branch": 3, "at": "q = (1/21, 0, 2/5)", "equivalent_wavevectors": 6, "frequency_cm-1": 18, "speed_km_per_s": 2.8, "lifetime_ps": 50, "percent_of_heat": 0.5}], "heat_capacity_weighted_anharmonic_linewidth_percent_of_frequency": 1.7, "cubic_forces_at_classical_thermal_displacements_percent_of_harmonic": 21, "four_phonon_percent_of_heat_carrying_phonons_scattering": 12, "tunnelling_percent_of_conductivity": 1}, "structure": {"cell": {"a": 3.948, "c": 19.913}, "sites": [["Ni", "3a", 0, 0, 0], ["I", "6c", 0, 0, 0.2555]], "relaxed_in": "r²SCAN+U+rVV10 (U = 2.4 eV on Ni)", "starting_structure": "a calculated one from the Materials Project"}, "ground_state": {"method": "r²SCAN+U+rVV10", "program": "dft", "energy_above_hull_meV_per_atom": 0, "magnetic_order": "antiferromagnetic"}, "notes_on_the_results": {"notes": ["The conductivity would be 16% higher without four-phonon scattering, and 4% lower in the relaxation-time approximation.", "Our own correction for the longest sound waves, which phono3py's mesh samples poorly, gives 3% of the conductivity.", "By the fitted force constants, the lowest optical mode at Γ is 74 cm⁻¹, moving the atoms mostly perpendicular to c, with 100% of its kinetic energy on I; and the lowest mode of the waves that double the cell, at q = (0, 0, 3/2), is 18 cm⁻¹, moving the atoms mostly perpendicular to c, with 81% of its kinetic energy on I and 19% on Ni. Under 40 cm⁻¹ the fit can be off by tens of cm⁻¹, and can hide a weak instability. A mode can be low because its atoms are heavy, so these shares needn't show which atom is held most loosely.", "A separate calculation of its harmonic spectrum, by frozen waves, found no imaginary mode at its own wavevectors."]}, "run_times": {"this_property": ["Drawing of randomly displaced supercells: 1 s on 4 vCPUs (AMD EPYC).", "r²SCAN+U+rVV10 single point, 96 runs (spin-polarised): from 15 s (30 atoms, 5 k-points) to 53 s (30 atoms, 12 k-points) on 16 vCPUs, summing to 40 min.", "PBEsol+U single point (6 atoms, 64 k-points, spin-polarised): 6 s on 4 vCPUs (AMD EPYC).", "PBEsol+U relaxation, 2 runs (6 atoms, spin-polarised): 13 s (64 k-points, 7 steps) and 15 s (256 k-points, 3 steps) on 4 vCPUs (AMD EPYC).", "PBEsol+U single point with band energies, 5 runs (6 atoms, 256 k-points, spin-polarised): from 11 s (bands at 24 k-points) to 17 s (bands at 53 k-points) on 4 vCPUs (AMD EPYC), summing to 65 s.", "PBEsol+U DFPT permittivity and Born charges with their ground state (6 atoms, 128 k-points, further k-points of its own for the field's response, spin-polarised): 47 s on 16 vCPUs (AMD EPYC).", "phono3py and FourPhonon, phonon Boltzmann transport with three-phonon scattering and randomly sampled four-phonon processes, after a fit of force constants to given forces (3 atoms, 6,615 three-phonon q-points): 7.1 min on 16 vCPUs (AMD EPYC).", "Together these used 13 vCPU-hours."]}}